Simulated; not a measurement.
{"formula": "Ir4Zn5", "space_group": "I4/mmm", "property": "optical response and colour of a metal", "method": {"name": "r²SCAN", "program": "dft", "known_error": "In our tests on 21 metals, its reflectance near 633 nm missed the measured one by 4 percentage points in the median, but by 19 to 28 in copper, TiN and AuAl₂, and in an earlier test by 38 in VN."}, "notes": ["The spectrum is that of independent particles, without local fields or spin–orbit coupling. The free electrons' damping isn't calculated, but taken as 0.1 eV. The transitions between bands are smeared by 0.1 eV, and their lifetimes, which would smooth peaks and dips, are left out.", "A reflectance is a flat surface's at normal incidence, and the colour is that of its mirror reflection in daylight. They and ε are means over polarisations. The film is free-standing and has that mean ε, and the sunlight is AM1.5G. The sphere is far smaller than the wavelength, and a value for a range is a mean over photon energy. The dip is the lowest clear local minimum from 390 to 750 nm, and its place is only rough.", "The lowest plasmon is taken as the first energy at which ε₁ rises through zero with an ε₂ under 2, or under 5 if that zero is sharp. The strongest peak of energy loss can lie far higher. Over 8 eV ε₁ often grazes zero, so the plasmon can be many eV wide, and another zero could have counted. Its energy hasn't been tested against measurement."], "values": {"unscreened_plasma_energy_of_free_electrons_eV": 5.18, "least_unscreened_plasma_energy_over_polarisations_eV": 5.02, "polarisation_of_plasmon_and_onset": "none, as they are those of the mean ε", "lowest_plasmon_eV": 15.47, "interband_onset_eV": null, "reflectance_percent": {"450 nm": 53, "550 nm": 53, "633 nm": 51, "650 nm": 51}, "permittivity_at_633_nm": {"ε1": 3.3, "ε2": 19}, "dip_in_reflectance": {"wavelength_nm": 610, "reflectance_percent": 50}, "interband_ε2": {"0.5 eV": 39, "0.75 eV": 29, "1 eV": 27, "1.25 eV": 23, "1.5 eV": 23, "2 eV": 19, "3 eV": 17, "5 eV": 9.3}, "colour_CIELAB": {"L*": 78, "a*": -2, "b*": -1, "C*": 3}, "sunlight_absorbed_by_an_opaque_piece_percent": 41, "daylight_through_a_10_nm_film_percent": 21, "width_of_hyperbolic_range_eV": 0.0, "absorption_of_a_small_sphere_in_water_um2_per_um3": {"400 to 700 nm": 13, "700 to 1350 nm": 5.8}, "mean_interband_ε2_from_800_to_2500_nm": 27}, "structure": {"cell": {"a": 7.979, "c": 3.888}, "sites": [["Ir", "8i", 0.3304, 0, 0], ["Zn", "2a", 0, 0, 0], ["Zn", "8h", 0.3306, 0.3306, 0]], "relaxed_in": "r²SCAN", "starting_structure": "a calculated one from the Alexandria database"}, "ground_state": {"method": "r²SCAN", "program": "dft", "energy_above_hull_meV_per_atom": 96, "magnetic_order": "none"}, "notes_on_the_results": {"notes": ["The free electrons' plasma energy is 5.18 eV (5.0 across c and 5.5 along c). The mean ε₁ first rises through zero at 1.41 eV, but with an ε₂ of 23 that is too damped to count as a plasmon. The lowest zero that is sharp, or has little loss, is the plasmon at 15.47 eV.", "The mean ε₂ of the transitions between bands is already over 1 at 0.3 eV, the lowest energy that is looked at, so no onset is given. A clear window, in which it stays under 1 just above the plasmon, is looked for only where the plasmon lies under 5 eV.", "The absorption of a small sphere of it in water has no strong, clear peak between 0.5 and 5 eV, but rises to 50 μm² per μm³ by 5 eV. The sphere's plasmon needs ε₁ near −3.5 and a small ε₂.", "From 3.22 eV to 5.58 eV, ε₁ is negative for one polarisation and positive for another, and that is the widest of several such stretches. But to count as hyperbolic it has to be larger in size than ε₂ in both, and no such range is 0.05 eV wide. Within that stretch it comes nearest at 4.35 eV, where ε is −2.6 + 9.2i across c and 2.4 + 8.6i along c."]}, "run_times": {"this_property": ["r²SCAN single point with independent-particle optics (9 atoms, 648 k-points, 125 bands, k·p interpolation between the k-points): 2.1 min on 4 vCPUs (Intel Xeon)."]}}